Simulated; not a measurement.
{"formula": "LiTaO3", "space_group": "Cmcm", "property": "effective masses", "method": {"name": "r²SCAN without spin–orbit coupling or phonons, as the bare bands' conductivity masses, averaged over each edge's carriers at 300 K", "program": "The DFT code and BoltzTraP2 26.3.1", "known_error": "In our tests against HSE06 with spin–orbit coupling, r²SCAN's mean masses were 8% off for the electrons of 12 semiconductors and 13% off for the holes of nine, which were mostly too light."}, "notes": ["A carrier's mass is the harmonic mean over directions.", "The distance to the next band is the least at one k-point, among the states within 0.1 eV of the edge.", "Spin–orbit coupling on its heavy atoms can change the masses markedly.", "Coordinates of k are in the reciprocal axes of the conventional cell.", "The remaining notes are on the crystal's structure and ground state.", "In a wide-gap oxide of Ti, V, Nb, Ta, Mo or W, the gap in r²SCAN is typically 0 to 15% below the measured edge of absorption, by our tests."], "structure": {"cell": {"a": 7.47, "b": 7.589, "c": 7.639}, "sites": [["Li", "4c", 0, 0.0142, 0.25], ["Li", "4c", 0, 0.4582, 0.25], ["Ta", "8d", 0.25, 0.25, 0], ["O", "8e", 0.3195, 0, 0], ["O", "8f", 0, 0.1841, 0.5613], ["O", "8g", 0.1832, 0.2344, 0.25]], "relaxed_in": "r²SCAN", "starting_structure": "a guess, made by putting other elements into another crystal's structure, and relaxing or resizing it with learned potentials"}, "values": {"electron_mass_mₑ": 0.57, "electron_masses_by_direction_mₑ": {"along b": 0.36, "along c": 0.41, "along a": 8.6}, "electron_density_of_states_mass_mₑ": 1.0, "effective_density_of_conduction_states_at_300_K_per_cm3": 2.6e+19, "conduction_bottom_at": "Γ", "distance_to_the_next_conduction_band_eV": 0.24, "hole_mass_mₑ": 2.3, "hole_masses_by_direction_mₑ": {"along c": 1.8, "along b": 1.8, "along a": 6.4}, "hole_density_of_states_mass_mₑ": 4.4, "effective_density_of_valence_states_at_300_K_per_cm3": 2.3e+20, "valence_top_at": "near k = (0.25, 0, 0)", "distance_to_the_next_valence_band_eV": 0.08}, "ground_state": {"method": "r²SCAN", "program": "dft", "energy_above_hull_meV_per_atom": 51, "magnetic_order": "none"}, "notes_on_the_results": {"notes": ["The remaining notes are on the crystal's structure and ground state.", "The crystal lies 51 meV per atom above another structure of this formula, a measured one (COD 2101846) in space group R3c."]}, "run_times": {"this_property": ["r²SCAN single point with band energies, 6 runs (20 atoms, 36 k-points): from 5 s (bands at 55 k-points) to 15 s (bands at 320 k-points) on 16 vCPUs (AMD EPYC), summing to 69 s.", "r²SCAN single point with band energies (20 atoms, 36 k-points, bands at 1 k-point): 8 s on 4 vCPUs (AMD EPYC).", "BoltzTraP2, band interpolation and Boltzmann transport (20 atoms, 8 bands, 707 irreducible k-points): 30 s on 4 vCPUs (AMD EPYC).", "Together these used 21 vCPU-minutes."]}}